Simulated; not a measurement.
{"material": "amorphous Ta₇₇Y₂₃ oxide", "nominal_atomic_percent": {"O": 69.42, "Ta": 23.55, "Y": 7.03}, "how_its_cells_were_made": "The learned potential PET-MAD-S 1.6 cooled 6 melts of about 98 atoms (starting temperature 4200 to 4400 K) at 93 to 98 K/ps, with its pressure corrected to DFT's, to 45% of their starting temperature, and then to 300 K in a few ps. VASP, in r²SCAN+rVV10 without spin, then relaxed each glass's atoms and volume at 0 K. Springs kept the hot anions from pairing. So fast a quench leaves more disorder than a real glass has, and the composition may really crystallise or unmix.", "cell": "Number 2 of 6. One cell's values scatter about the glass's.", "atoms_in_the_cell": {"O": 68, "Ta": 23, "Y": 7}, "structure": {"method": "A learned potential's quench, last relaxed in r²SCAN+rVV10 by our DFT code.", "cubic_cell_side_angstrom": 11.053, "positions_angstrom": {"O": [[1.02, 10.91, 5.87], [11.02, 4.77, 0.64], [5.02, 3.08, 2.05], [7.11, 8.82, 2.1], [7.58, 7.11, 10.71], [7.73, 1.21, 10.7], [7.61, 9.44, 9.05], [1.05, 2.55, 7.68], [7.21, 6.49, 5.83], [10.09, 0.31, 9.38], [10.18, 1.96, 0.8], [3.08, 5.66, 0.77], [5.39, 1.0, 8.93], [2.27, 7.92, 1.6], [8.71, 10.63, 3.55], [1.52, 7.32, 5.36], [1.2, 4.99, 9.41], [2.74, 11.05, 8.54], [3.92, 2.76, 7.62], [6.53, 3.72, 9.03], [3.62, 4.36, 9.76], [2.87, 6.66, 3.47], [1.83, 2.66, 10.33], [3.99, 4.42, 4.68], [7.62, 2.92, 1.59], [4.39, 6.67, 5.77], [5.48, 6.03, 2.85], [8.79, 4.33, 10.34], [6.21, 1.91, 5.93], [10.52, 6.12, 7.01], [8.11, 6.32, 8.27], [3.08, 0.5, 2.44], [9.21, 5.11, 4.79], [4.55, 8.77, 2.44], [8.28, 5.31, 1.86], [6.04, 5.01, 0.24], [2.33, 5.15, 7.09], [5.7, 6.37, 8.84], [3.17, 9.55, 10.71], [9.71, 0.23, 6.63], [6.03, 9.37, 4.68], [0.55, 0.97, 3.12], [8.75, 3.74, 7.09], [1.29, 4.62, 4.49], [3.02, 7.14, 9.08], [0.58, 8.15, 10.16], [2.33, 2.18, 4.5], [1.06, 0.05, 0.33], [8.74, 9.88, 0.31], [4.92, 7.43, 0.26], [6.58, 4.04, 4.02], [5.72, 0.5, 2.9], [3.88, 1.14, 11.04], [0.05, 9.0, 7.53], [1.83, 3.08, 1.77], [0.18, 6.6, 2.85], [10.2, 3.85, 2.75], [0.36, 9.27, 1.97], [4.96, 9.24, 8.25], [7.7, 1.39, 7.92], [10.96, 9.05, 4.38], [5.84, 4.31, 6.69], [2.6, 9.53, 3.89], [5.81, 10.19, 10.96], [8.47, 8.9, 5.86], [8.75, 7.48, 3.57], [10.5, 2.5, 5.04], [3.88, 0.3, 4.97]], "Ta": [[4.22, 6.17, 9.98], [6.37, 4.37, 2.06], [4.27, 10.5, 9.39], [5.72, 5.37, 5.25], [1.48, 9.12, 0.33], [0.63, 3.03, 3.8], [9.4, 3.56, 0.94], [2.67, 5.79, 5.29], [4.08, 7.03, 1.94], [1.92, 0.29, 4.32], [1.29, 8.04, 3.44], [7.78, 9.08, 3.89], [7.2, 8.88, 0.17], [2.36, 3.64, 8.3], [8.29, 0.21, 9.29], [4.66, 10.22, 3.63], [8.87, 5.49, 6.67], [9.55, 5.84, 3.16], [1.69, 4.4, 0.13], [10.26, 9.61, 6.05], [5.84, 2.47, 7.77], [7.31, 5.36, 9.78], [2.31, 1.37, 0.91]], "Y": [[4.69, 2.37, 4.27], [8.54, 1.94, 5.92], [6.65, 8.07, 7.54], [10.07, 11.0, 1.71], [0.98, 7.02, 8.27], [5.94, 1.31, 0.79], [0.72, 0.47, 8.04]]}}, "density": {"method": "The volume that VASP's r²SCAN+rVV10 gave after the learned potential's quench.", "known_error": "It was 4% from the measured density (root mean square) in 45 oxide glasses and dense films.", "g_per_cm3": 7.22}, "thermal_conductivity": {"method": "Calculated by the harmonic theory of Allen and Feldman, in r²SCAN+rVV10 without spin, by our plane-wave PAW DFT code. That relaxed the cell's atoms again at its volume, to 0.003 eV/Å, and found its force constants by perturbation theory, at 500 eV and Γ. They were interpolated to 4×4×4 wavevectors, with the long-ranged forces of the Born charges. A mode's diffusivity sums its couplings to the others by the heat flux, and we gave that sum's delta function a Gaussian's standard deviation of 1.1 meV, which is four spacings of the lower half of the modes. The modes have Bose–Einstein statistics, and the structure is frozen at every temperature. Anharmonicity, the long free paths of sound waves, any electrons' heat and a film's interfaces are left out.", "known_error": "It usually reads low, and it failed its check on films. For about 55 bulk oxide glasses at room temperature, it gave a median 0.8 of the measured value, and 0.65 to 1.1 for eight in ten. About a quarter of those were measured as diffusivities, which we multiplied by our own heat capacities. For 19 oxide and nitride films the median was 0.8 too, but that range was 0.5 to 1.6, and it predicted the changes between one laboratory's films no better than assuming none. In–Zn and In–Ga–Zn oxides read 0.45 to 0.75, and no oxide of Hf or Zr could be checked. Other temperatures are nearly unchecked, and the cold values can be much lower still, as Si₃N₄'s was at 100 K.", "at_300_k_w_per_m_k": 0.685, "along_x_y_and_z_at_300_k_w_per_m_k": [0.672, 0.731, 0.651], "by_temperature_w_per_m_k": {"100 K": 0.366, "150 K": 0.487, "200 K": 0.574, "250 K": 0.637, "300 K": 0.685, "400 K": 0.747, "500 K": 0.784, "600 K": 0.807}}, "dielectric_response": {"method": "Perturbation theory in r²SCAN+rVV10 by our DFT code, on a shifted 2×2×2 mesh, with the ions' part from the harmonic modes at Γ. One soft mode can dominate that part in a cell.", "known_error": "These weren't themselves checked against measurements. In 356 oxide cells both constants were a median 2% above those of a method in VASP, whose static constant erred by about 25% against measured oxides. That one was 1.6 to 1.8 times too high for five of nine films with much La or Zr, and only 0.4 to 0.6 of the four highest measured constants, those of Nb₂O₅, SrTa₂O₆, LaLuO₃ and a bismuth borate.", "electronic_dielectric_constant": 4.14, "static_dielectric_constant": 19.6, "mean_born_charges_e": {"O": -2.42, "Ta": 5.85, "Y": 4.3}}, "run_times": ["r²SCAN+rVV10 relaxation, perturbation theory with a field and Allen–Feldman sums in our DFT code (98 atoms): 510 s on 16 vCPUs (AMD EPYC)."]}